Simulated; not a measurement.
{"formula": "NbRuPtCu", "space_group": "Pmmm", "property": "Bader charges", "method": {"name": "r²SCAN, with Bader's analysis of the density", "program": "our DFT code", "known_error": "In our tests on over 100 crystals, our DFT code's and VASP's mean charges of an element differed by 0.01 e in the median, and by about 0.3 e at most, in perchlorates, where our DFT code's match a calculation with all the electrons."}, "notes": ["A Bader charge is not an oxidation state: in a salt it's usually smaller, and in an alloy it also counts how the atoms share the space.", "Our own script averages the atoms' charges, and gives any maximum of the density on a bond between two like atoms of a non-metal or metalloid to those atoms.", "Electrons between the atoms, as in an electride, count as an atom's unless the density has a maximum there.", "The values leave out spin–orbit coupling."], "structure": {"cell": {"a": 3.608, "b": 3.836, "c": 4.158}, "sites": [["Nb", "1a", 0, 0, 0], ["Ru", "1f", 0.5, 0.5, 0], ["Pt", "1d", 0.5, 0, 0.5], ["Cu", "1g", 0, 0.5, 0.5]], "relaxed_in": "r²SCAN", "starting_structure": "a calculated one from the Alexandria database"}, "values": {"mean_charges_e": {"Nb": 1.45, "Ru": -0.46, "Pt": -1.04, "Cu": 0.05}, "mean_basin_volumes_Å3": {"Nb": 12.1, "Ru": 15.9, "Pt": 18.4, "Cu": 11.1}}, "ground_state": {"method": "r²SCAN", "program": "our DFT code", "energy_above_hull_meV_per_atom": 60, "magnetic_order": "none"}, "run_times": {"this_property": ["Our DFT code, r²SCAN single point with Bader charges (4 atoms, 3,432 k-points): 29 s on 4 vCPUs (AMD EPYC)."]}}